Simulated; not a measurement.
{"formula": "YMoRu", "space_group": "Imma", "property": "optical response and colour of a metal", "method": {"name": "r²SCAN", "program": "dft", "known_error": "In our tests on 21 metals, its reflectance near 633 nm missed the measured one by 4 percentage points in the median, but by 19 to 28 in copper, TiN and AuAl₂, and in an earlier test by 38 in VN."}, "notes": ["The spectrum is that of independent particles, without local fields or spin–orbit coupling. The free electrons' damping isn't calculated, but taken as 0.1 eV. The transitions between bands are smeared by 0.1 eV, and their lifetimes, which would smooth peaks and dips, are left out.", "A reflectance is a flat surface's at normal incidence, and the colour is that of its mirror reflection in daylight. They and ε are means over polarisations. The film is free-standing and has that mean ε, and the sunlight is AM1.5G. The sphere is far smaller than the wavelength, and a value for a range is a mean over photon energy.", "The lowest plasmon is taken as the first energy at which ε₁ rises through zero with an ε₂ under 2, or under 5 if that zero is sharp. The strongest peak of energy loss can lie far higher. Over 8 eV ε₁ often grazes zero, so the plasmon can be many eV wide, and another zero could have counted. Its energy hasn't been tested against measurement."], "values": {"unscreened_plasma_energy_of_free_electrons_eV": 4.87, "least_unscreened_plasma_energy_over_polarisations_eV": 4.29, "polarisation_of_plasmon_and_onset": "along a", "lowest_plasmon_eV": 10.96, "interband_onset_eV": null, "reflectance_percent": {"450 nm": 64, "550 nm": 66, "633 nm": 66, "650 nm": 66}, "permittivity_at_633_nm": {"ε1": -7.2, "ε2": 36}, "interband_ε2": {"0.5 eV": 76, "0.75 eV": 61, "1 eV": 44, "1.25 eV": 36, "1.5 eV": 35, "2 eV": 35, "3 eV": 16, "5 eV": 8.7}, "plasmonic_quality_−ε1/ε2_at_633_nm": 0.2, "colour_CIELAB": {"L*": 85, "a*": -1, "b*": 2, "C*": 2}, "sunlight_absorbed_by_an_opaque_piece_percent": 34, "daylight_through_a_10_nm_film_percent": 13, "width_of_hyperbolic_range_eV": 0.0, "absorption_of_a_small_sphere_in_water_um2_per_um3": {"400 to 700 nm": 11, "700 to 1350 nm": 3.7}, "mean_interband_ε2_from_800_to_2500_nm": 49}, "structure": {"cell": {"a": 5.204, "b": 5.785, "c": 7.433}, "sites": [["Y", "4e", 0, 0.25, 0.6272], ["Mo", "4c", 0.25, 0.25, 0.25], ["Ru", "4a", 0, 0, 0]], "relaxed_in": "r²SCAN", "starting_structure": "a calculated one from the Alexandria database"}, "ground_state": {"method": "r²SCAN", "program": "dft", "energy_above_hull_meV_per_atom": 78, "magnetic_order": "none"}, "notes_on_the_results": {"notes": ["The free electrons' plasma energy is 4.87 eV (5.4 along a, 4.3 along b and 4.8 along c). The plasmon is given for light polarised along a, where the crystal conducts best. That polarisation's ε₁ first rises through zero at 1.25 eV, but with an ε₂ of 40 that is too damped to count as a plasmon. The lowest zero that is sharp, or has little loss, is the plasmon at 10.96 eV.", "For light polarised along a, the ε₂ of the transitions between bands is already over 1 at 0.3 eV, the lowest energy that is looked at, so no onset is given. A clear window, in which it stays under 1 just above the plasmon, is looked for only where the plasmon lies under 5 eV.", "At 633 nm, by axis, ε is −19 + 42i along a, 2.4 + 34i along b and −5.4 + 33i along c. Depending on the polarisation, it reflects 73% along a, 61% along b and 64% along c, a contrast of 12 points.", "The absorption of a small sphere of it in water has no strong, clear peak between 0.5 and 5 eV, but rises to 62 μm² per μm³ by 5 eV. The sphere's plasmon needs ε₁ near −3.5 and a small ε₂.", "From 1.26 eV to 2.07 eV, ε₁ is negative for one polarisation and positive for another. But to count as hyperbolic it has to be larger in size than ε₂ in both, and no such range is 0.05 eV wide. Within that stretch it comes nearest at 1.82 eV, where ε is −9.6 + 50i along a, 6.7 + 34i along b and −5.5 + 36i along c."]}, "run_times": {"this_property": ["r²SCAN single point with independent-particle optics (6 atoms, 576 k-points, 288-point k-mesh for the optics, 108 bands, k·p interpolation between the k-points): 76 s on 4 vCPUs (AMD EPYC)."]}}